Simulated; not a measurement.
{"material": "amorphous SiO₂/largely crystalline HfO₂ with an oxide layer of 50% Ra and 50% Th", "family": "dipole layers between amorphous silica and largely crystalline hafnia", "design": {"dopant": "Ra", "codopant": "Th", "share": 50}, "added_cations_1e14_per_cm2": {"Ra": 3.63, "Th": 3.63}, "method": "Learned potentials made this structure. NEP89 quenched the two films, and PET-MAD relaxed them, and then, with every mass set to 25 u, melted the middle of the stack at 5000 K, held it at 3200 K for 4.5 ps, cooled it to 1400 K in 9 ps and then to 100 K, and relaxed it. r²SCAN at 500 eV (PAW, Γ point, dipole correction) then relaxed it for up to 12 steps, towards 0.12 eV/Å. Atoms tagged 0 stayed where the potentials put them, and those tagged 2 moved as one body. The undoped stacks' and crystalline oxides' values were calculated beforehand in the DFT code, with the same PAW files. A threshold shift is the vacuum step of a blank, which is the same stack with a layer of HfO₂, less this stack's.", "check_against_measurements": "This method missed its check: for six elements, differences between mean shifts were 0.32 V off, where 0.25 was allowed and predicting no change gives 0.44. That supports a large change's direction, and not its size. The other quantities are unchecked. No measured shift was compared for Ra. No measured shift was compared for Th.", "limits": "There is no silicon channel, gate metal or fixed charge, and the layer was put at the interface by hand. The potentials have no explicit long-range electrostatics. PET-MAD's energies favour large dipoles more than r²SCAN's do, so it probably exaggerates differences between layers. The slab's free faces can set its gap. The melt's height is fixed by an assumed volume for each oxide, which the added thickness mostly repeats.", "note": "This is one small glass. Its step scatters from glass to glass by 0.6 to 1.2 V, depending on the layer, so only the mean of many is a prediction. A state's shares are as the DFT code divides it among the atoms, and another division would give other shares.", "zero_of_the_shifts": "The blank only adds HfO₂ to HfO₂, which should shift nothing, yet its vacuum step lies 0.26 ± 0.05 V from that of the stack with no layer, for an unknown cause. So the zero of these shifts is unsure by about that much, and those from the blank were mostly more negative than the measured ones.", "threshold_shift_of_all_cells_V": {"mean": -0.759, "standard_error": 0.076, "cells": 128, "mean_from_the_stack_with_no_layer": -0.494}, "r2SCAN": {"vacuum_step_hafnia_less_silica_eV": 0.429, "slab_gap_eV": 3.583, "highest_filled_state_shares": {"Si": 0.0, "O": 0.95, "Hf": 0.05, "Th": 0.0, "Ra": 0.0}, "lowest_empty_state_shares": {"Si": 0.09, "O": 0.42, "Hf": 0.0, "Th": 0.47, "Ra": 0.02}, "threshold_shift_V": -1.825, "largest_force_left_eV_per_angstrom": 0.059, "dopants": {"Ra": {"effective_coordination_number": 6.17, "oxygen_bond_angstrom": 2.877, "share_of_its_oxygens_on_Si": 0.35, "share_of_its_oxygens_on_Hf": 0.75}, "Th": {"effective_coordination_number": 4.56, "oxygen_bond_angstrom": 2.266, "share_of_its_oxygens_on_Si": 0.72, "share_of_its_oxygens_on_Hf": 0.33}}, "Si_O_Si_bridges": 40, "oxygens_on_one_Si": 16, "O_O_bonds": 0}, "structure_from_the_learned_potentials": {"cell_angstrom": [10.5, 10.5, 30.0], "elements": "Si O O Si O O O O O O O O O O Si O O O O Si O Si O Si O O O Si O O Si O Si Si O O O O O Si O O Si Si Si Si Si O O O O O O Si Si O O O Si Si Si Si O O O O O O Si Si O O O O Hf O O Hf Hf O O Hf O O O O O Hf Hf O O Hf Hf O O Hf O O O O O Hf O O O Hf Hf Hf O O Hf O O O Hf O O O O O O O O Hf O Hf Hf Hf Hf O O O O O O O O Hf Hf Hf Hf O O O O Th Th O O O Ra O O O O Th O O Ra O O Ra Th Ra", "tags": "10011111001101001000000010101101100110010001010000011001001111001111100122122122222111111222112121112121222112121222112211221121211122121222111111111111111111111111", "positions_angstrom": [[5.952, 5.425, 9.911], [6.033, 1.217, 6.368], [3.886, 8.082, 8.684], [4.303, 5.015, 12.543], [3.428, 3.633, 12.185], [0.719, 6.216, 11.92], [10.185, 0.423, 9.936], [6.538, 3.937, 10.163], [4.447, 2.524, 8.095], [1.002, 2.716, 5.332], [4.813, 5.635, 11.07], [7.081, 1.43, 10.465], [8.086, 0.843, 8.054], [1.587, 7.49, 9.846], [3.244, 1.565, 8.625], [6.092, 9.52, 7.901], [2.286, 9.47, 14.157], [9.304, 9.105, 8.103], [6.905, 5.936, 6.097], [1.547, 9.244, 5.935], [5.449, 5.414, 8.347], [9.769, 4.477, 8.564], [0.288, 3.91, 7.464], [2.596, 6.413, 6.058], [6.742, 10.072, 12.48], [10.462, 9.365, 5.656], [7.974, 9.574, 10.174], [6.982, 0.121, 7.071], [9.809, 8.093, 14.677], [1.572, 0.317, 11.986], [2.14, 1.703, 5.946], [8.373, 3.149, 11.914], [8.971, 6.718, 14.465], [4.805, 9.402, 8.872], [7.857, 9.764, 6.002], [8.934, 3.303, 9.341], [5.505, 4.851, 13.563], [8.753, 5.523, 7.874], [1.642, 5.239, 5.46], [2.418, 3.381, 10.904], [5.622, 3.816, 6.196], [9.032, 7.354, 6.04], [8.516, 5.862, 6.31], [8.743, 2.088, 13.111], [4.952, 2.414, 6.544], [0.044, 0.019, 11.536], [9.152, 8.893, 6.468], [4.192, 6.049, 6.039], [2.104, 0.169, 5.394], [2.278, 7.878, 5.353], [9.487, 4.816, 5.449], [9.471, 0.808, 12.443], [2.127, 1.637, 14.247], [5.515, 5.344, 6.712], [2.284, 7.912, 8.436], [5.369, 9.698, 10.356], [2.138, 6.531, 7.613], [2.01, 1.713, 7.582], [8.938, 10.364, 9.07], [2.553, 0.343, 13.327], [1.305, 5.969, 10.44], [7.752, 2.943, 10.442], [3.814, 0.082, 8.462], [1.738, 9.137, 7.539], [10.403, 5.503, 9.679], [10.267, 8.928, 11.679], [7.624, 6.569, 15.322], [2.889, 2.092, 10.08], [6.735, 10.395, 10.941], [0.465, 4.179, 5.874], [3.65, 2.209, 5.597], [10.211, 5.579, 14.663], [7.247, 10.254, 24.602], [1.999, 3.243, 24.619], [6.916, 8.517, 20.504], [1.999, 10.248, 24.607], [4.442, 6.74, 24.668], [1.742, 8.552, 20.496], [5.871, 3.243, 23.128], [9.686, 3.247, 24.665], [7.246, 3.251, 24.595], [0.626, 10.249, 23.136], [9.688, 6.75, 24.659], [0.801, 10.343, 21.059], [3.893, 1.788, 19.806], [0.493, 8.367, 19.003], [6.292, 1.422, 18.845], [5.79, 0.557, 14.172], [7.335, 5.17, 20.452], [1.999, 6.75, 24.618], [4.442, 3.238, 24.663], [0.628, 3.25, 23.144], [2.208, 5.208, 20.564], [8.155, 7.116, 19.704], [10.011, 4.998, 22.85], [4.764, 10.478, 19.065], [2.035, 8.496, 22.656], [3.897, 4.509, 20.017], [8.238, 9.913, 19.983], [3.092, 9.941, 20.032], [7.283, 8.498, 22.651], [0.558, 5.316, 16.662], [10.01, 8.499, 22.844], [6.467, 4.814, 18.706], [2.038, 5.001, 22.663], [8.541, 8.498, 24.233], [3.291, 1.491, 24.241], [7.509, 1.207, 20.482], [9.688, 6.614, 17.309], [7.285, 5.006, 22.646], [2.029, 1.346, 20.433], [4.442, 10.241, 24.666], [9.889, 3.746, 17.169], [9.688, 10.248, 24.658], [8.538, 1.498, 24.23], [7.282, 1.499, 22.644], [4.417, 3.559, 17.37], [6.061, 6.684, 21.053], [10.01, 1.502, 22.846], [4.755, 1.492, 22.844], [5.888, 10.283, 21.02], [9.254, 4.788, 19.982], [4.76, 4.994, 22.853], [3.291, 8.49, 24.241], [1.136, 3.277, 20.871], [5.18, 3.261, 19.191], [8.538, 4.998, 24.233], [10.021, 6.661, 19.27], [5.872, 10.244, 23.133], [0.685, 6.695, 21.055], [5.826, 8.731, 18.787], [3.87, 0.11, 17.349], [2.035, 1.503, 22.656], [4.758, 8.492, 22.85], [6.452, 3.26, 20.916], [7.248, 6.75, 24.612], [1.129, 5.181, 18.729], [0.629, 6.749, 23.141], [5.877, 6.744, 23.138], [3.294, 4.992, 24.246], [10.355, 3.258, 19.023], [6.215, 9.522, 15.263], [3.007, 7.016, 20.024], [1.964, 6.718, 15.975], [9.737, 2.831, 14.118], [1.474, 7.483, 14.023], [1.166, 3.705, 13.702], [1.863, 3.916, 15.788], [4.938, 1.908, 15.307], [1.382, 1.907, 18.597], [4.266, 6.64, 17.854], [2.382, 4.817, 10.095], [4.128, 0.332, 13.003], [0.978, 3.155, 11.544], [7.09, 6.556, 10.189], [9.044, 7.29, 10.901], [7.43, 1.756, 13.98], [9.042, 2.022, 19.667], [6.944, 3.896, 15.726], [3.179, 6.052, 13.152], [8.46, 6.686, 12.88], [5.808, 7.624, 13.528], [3.072, 1.989, 16.558], [8.256, 9.002, 17.004]]}, "structure_after_r2SCAN": {"cell_angstrom": [10.5, 10.5, 30.0], "elements": "Si O O Si O O O O O O O O O O Si O O O O Si O Si O Si O O O Si O O Si O Si Si O O O O O Si O O Si Si Si Si Si O O O O O O Si Si O O O Si Si Si Si O O O O O O Si Si O O O O Hf O O Hf Hf O O Hf O O O O O Hf Hf O O Hf Hf O O Hf O O O O O Hf O O O Hf Hf Hf O O Hf O O O Hf O O O O O O O O Hf O Hf Hf Hf Hf O O O O O O O O Hf Hf Hf Hf O O O O Th Th O O O Ra O O O O Th O O Ra O O Ra Th Ra", "tags": "10011111001101001000000010101101100110010001010000011001001111001111100122122122222111111222112121112121222112121222112211221121211122121222111111111111111111111111", "positions_angstrom": [[5.955, 5.476, 9.91], [6.033, 1.217, 6.368], [3.886, 8.082, 8.684], [4.24, 5.202, 12.499], [3.41, 3.788, 12.15], [0.627, 6.246, 11.882], [10.16, 0.461, 9.936], [6.51, 3.978, 10.164], [4.447, 2.524, 8.095], [1.002, 2.716, 5.332], [4.802, 5.762, 11.019], [7.035, 1.472, 10.409], [8.086, 0.843, 8.054], [1.553, 7.521, 9.833], [3.244, 1.565, 8.625], [6.092, 9.52, 7.901], [2.252, 9.74, 14.127], [9.304, 9.105, 8.103], [6.905, 5.936, 6.097], [1.547, 9.244, 5.935], [5.449, 5.414, 8.347], [9.769, 4.477, 8.564], [0.288, 3.91, 7.464], [2.596, 6.413, 6.058], [6.698, 10.205, 12.486], [10.462, 9.365, 5.656], [7.96, 9.617, 10.184], [6.982, 0.121, 7.071], [9.739, 8.382, 14.625], [1.537, 0.488, 11.934], [2.14, 1.703, 5.946], [8.362, 3.198, 11.873], [8.89, 7.007, 14.467], [4.805, 9.402, 8.872], [7.857, 9.764, 6.002], [8.906, 3.315, 9.31], [5.41, 5.068, 13.549], [8.753, 5.523, 7.874], [1.642, 5.239, 5.46], [2.416, 3.449, 10.887], [5.622, 3.816, 6.196], [9.032, 7.354, 6.04], [8.516, 5.862, 6.31], [8.715, 2.198, 13.131], [4.952, 2.414, 6.544], [0.015, 0.119, 11.557], [9.152, 8.893, 6.468], [4.192, 6.049, 6.039], [2.104, 0.169, 5.394], [2.278, 7.878, 5.353], [9.487, 4.816, 5.449], [9.427, 0.888, 12.466], [2.057, 1.916, 14.152], [5.515, 5.344, 6.712], [2.284, 7.912, 8.436], [5.373, 9.703, 10.348], [2.138, 6.531, 7.613], [2.01, 1.713, 7.582], [8.932, 10.377, 9.075], [2.51, 0.604, 13.283], [1.279, 5.992, 10.429], [7.721, 2.975, 10.423], [3.814, 0.082, 8.462], [1.738, 9.137, 7.539], [10.404, 5.525, 9.636], [10.321, 9.015, 11.719], [7.549, 6.865, 15.314], [2.894, 2.155, 10.061], [6.708, 10.455, 10.944], [0.465, 4.179, 5.874], [3.65, 2.209, 5.597], [10.119, 5.868, 14.623], [7.106, 10.772, 24.587], [1.858, 3.761, 24.604], [6.81, 9.018, 20.471], [1.859, 10.766, 24.592], [4.302, 7.258, 24.653], [1.565, 9.063, 20.468], [5.731, 3.761, 23.112], [9.546, 3.765, 24.65], [7.106, 3.769, 24.58], [0.486, 10.767, 23.12], [9.548, 7.268, 24.644], [0.652, 10.858, 21.054], [3.784, 2.276, 19.864], [0.315, 8.884, 18.976], [6.155, 1.912, 18.837], [5.691, 0.821, 14.129], [7.208, 5.674, 20.42], [1.858, 7.268, 24.602], [4.302, 3.756, 24.648], [0.488, 3.768, 23.129], [2.068, 5.728, 20.546], [8.026, 7.622, 19.607], [9.871, 5.516, 22.835], [4.632, 10.953, 19.087], [1.894, 9.014, 22.64], [3.724, 5.024, 19.905], [8.127, 10.436, 20.022], [2.931, 10.445, 20.024], [7.143, 9.016, 22.635], [0.484, 5.682, 16.643], [9.869, 9.017, 22.829], [6.337, 5.289, 18.689], [1.898, 5.519, 22.647], [8.401, 9.016, 24.217], [3.15, 2.009, 24.225], [7.362, 1.705, 20.475], [9.665, 7.036, 17.242], [7.144, 5.524, 22.631], [1.908, 1.84, 20.43], [4.301, 10.759, 24.651], [9.766, 4.164, 17.172], [9.547, 10.766, 24.643], [8.397, 2.016, 24.214], [7.141, 2.017, 22.629], [4.338, 3.931, 17.314], [5.953, 7.192, 21.031], [9.87, 2.019, 22.83], [4.615, 2.01, 22.829], [5.748, 10.774, 21.013], [9.124, 5.299, 19.95], [4.62, 5.512, 22.838], [3.15, 9.008, 24.226], [0.991, 3.783, 20.87], [5.037, 3.739, 19.179], [8.398, 5.516, 24.217], [9.901, 7.139, 19.208], [5.732, 10.762, 23.118], [0.514, 7.203, 21.029], [5.695, 9.225, 18.792], [3.726, 0.546, 17.376], [1.894, 2.021, 22.641], [4.618, 9.01, 22.835], [6.283, 3.788, 20.911], [7.108, 7.268, 24.596], [1.027, 5.643, 18.698], [0.489, 7.267, 23.126], [5.737, 7.262, 23.123], [3.153, 5.51, 24.231], [10.236, 3.734, 19.039], [6.038, 9.812, 15.244], [2.844, 7.532, 20.038], [1.895, 7.026, 15.858], [9.708, 2.984, 14.097], [1.364, 7.776, 13.934], [1.053, 3.999, 13.63], [1.714, 4.222, 15.696], [4.844, 2.184, 15.246], [1.254, 2.38, 18.605], [4.208, 7.069, 17.918], [2.38, 4.881, 10.047], [4.068, 0.612, 12.898], [0.954, 3.265, 11.485], [7.118, 6.588, 10.124], [9.03, 7.372, 10.9], [7.398, 1.908, 13.992], [8.883, 2.565, 19.693], [6.83, 4.127, 15.801], [3.096, 6.264, 13.016], [8.395, 6.94, 12.867], [5.707, 7.829, 13.552], [2.988, 2.374, 16.483], [8.146, 9.356, 16.959]]}, "run_times": ["melt and quench of 2 cells with the learned potential PET-MAD, 64 runs (164 atoms): 2,146 to 8,077 s each on 4 vCPUs (AMD EPYC, Intel Xeon).", "r²SCAN relaxation, 128 runs (164 atoms): 296 to 2,464 s each on 16 vCPUs (AMD EPYC, Intel Xeon).", "HSE06 single point, 4 runs (164 atoms): 992 to 1,272 s each on 16 vCPUs (Intel Xeon)."]}